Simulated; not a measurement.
{"reaction": "[Al(H₂O)₆]³⁺ + SO₄²⁻ ⇌ [Al(SO₄)(H₂O)₅]⁺ + H₂O", "what": "Binding of SO₄²⁻, to give Al(III) with 1 × sulfate, at a net charge of +1", "ligand": {"name": "sulfate", "as_a_neutral_molecule": "H₂SO₄", "SMILES_without_its_movable_protons,_and_with_its_donors_numbered": "[O-:1]S([O-:2])(=[O:3])=[O:4]"}, "about": "An equilibrium in water at 25 °C and infinite dilution, of the sort that decides what wet etches, cleans and polishes dissolve and keep in solution. A complex here has one central atom, and is given in its lowest form found, with whatever number of bound waters that has. Ions and ligands are crossed to fill series, so many of these species would really precipitate, polymerise or react further, or form too slowly to be seen, and none of that is considered.", "series": ["Binding of SO₄²⁻, to give M(III) with 1 × sulfate, at a net charge of +1", "Binding of L, with a charge of −2, to give Al(III) with 1 × L, at a net charge of +1", "Binding of SO₄²⁻, to give Al(III) with n × sulfate, at a net charge of +3 − 2n"], "method": {"solvent": "There are two models of the water, both inside a continuum. The fuller one gives each solute 12 explicit outer waters, beyond any that are bound to its centre. The other has no outer waters. The continuum has no hydrogen bonds, and hydrates small or highly charged ions too weakly, so without outer waters a reaction that neutralises charge is often too favourable by many powers of ten.", "structures": "The learned potential OrbMol-v2, with a cheap continuum and corrections from DFT, searched the number of bound waters, the donors, the protons' places, the shape and the conformation. The lowest forms were then relaxed in B3LYP-D4 by PySCF, in C-PCM water with SMD's radii, with def2-SVP on H to F, def2-TZVP on heavier atoms (less the main groups' f functions), and diffuse functions on N, chalcogens and halogens. They were ranked by their free energy in ωB97M-V, the main method, less 8 kJ/mol for each bound water, which is our estimate of its gain from outer waters. The lowest was given outer waters, as were any close second and any likely form with one or two more bound waters, which may last only among outer ones. The lowest of those was then taken, by that method and the potential's vibrations, or by DFT's own where those were in doubt. It's used in every method. The model with no outer waters uses the form from which that cluster was begun, which needn't be its own lowest. Except under its clusters, a species is described below as it is with no outer waters.", "outer_waters": "The learned potential searched about 250 arrangements of the outer waters on that form, and B3LYP-D4 relaxed the whole of the likeliest cluster in which the solute keeps its protons and ligands. Its vibrations are from one-sided differences of DFT's forces, less the potential's estimate of their anharmonic error. A solute X has the chemical potential of X(H₂O)₁₂, less that of (H₂O)₁₂ at a twelfth of the liquid's concentration. One minimum so stands for the liquid's many arrangements. Bound waters may come off as it relaxes, which leaves more than 12 outer ones, and those further ones are subtracted at water's own chemical potential. The solute's conformation isn't searched again among the waters, so it may keep an inner hydrogen bond that they would really open. A free ligand, or an ion with only water's ligands, usually has the mean of two or three independent searches. Any CCSD(T) value with outer waters is ωB97M-V's, plus what CCSD(T) changes in the reaction without them, in which each proton is for this counted as H₃O⁺ less H₂O. There is none if a species has another form among the waters.", "free_energies": "All methods share the terms for nuclear motion: a rigid rotor with B3LYP-D4's unscaled harmonic vibrations, from differences of its forces, with Grimme's free-rotor entropy for modes under about 100 cm⁻¹. Small imaginary wavenumbers, which waters' nearly free turns often give, count as real. The terms include the spin's multiplicity and the symmetry number, which for a complex and its clusters is that of its donors on the nearest ideal polyhedron, halved if it's chiral and its ligand isn't. A linear complex has the whole molecule's, if that is larger. Other forms, conformers and orbital degeneracy aren't counted. Solutes are at 1 mol/L, and water is the pure liquid.", "energies": "Final energies are single points by PySCF, in the def2-TZVPD basis with density fitting, in SMD's continuum of water at 25 °C, with SMD18's radii for Br and I and at least 2 Å for each metal. Elements past Kr have def2's scalar-relativistic core potentials, and there is no other relativity, no spin–orbit coupling and no counterpoise correction. The second continuum is C-PCM, with 1.2 times the van der Waals radii (1.32 Å for H, and at least 2.4 Å for metals) and no surface tensions. The values in a vacuum are on the same structures. There most ions with two or more negative charges don't bind their last electrons, which only the basis holds in. CCSD(T) is a composite estimate of its basis limit in a vacuum, with ωB97M-V's solvation energy added: Hartree–Fock in quadruple zeta, MP2's correlation extrapolated from triple and quadruple zeta (both by PySCF), and Psi4's DLPNO-CCSD(T) less its local MP2 in triple zeta, with its normal cut-offs, but for a tight one on pairs and looser ones on triples. The bases are jun-cc-pV(n+d)Z for H, B to F and Al to Cl, cc-pwCVnZ for the d block, and aug-cc-pwCVnZ less its highest diffuse shell for the heavier p block, with core potentials from Cu on. The d block's outer cores and the heavier p block's d shells are correlated, and other cores are frozen. On 14 small reactions of ours, the local approximation was 0.014 eV (0.6% of their mean size) from canonical CCSD(T) on average, and at most 0.04 eV (3%), and bound every complex a little too weakly.", "water": "With outer waters, a water molecule's chemical potential is the step from (H₂O)₁₂ to (H₂O)₁₃, by the means of about 16 searches of each. Without them, it's that of one molecule in the continuum, at 55.34 mol/L.", "properties": "Charges, spins and Wiberg's bond orders are of ωB97M-V's orbitals in SMD, in intrinsic atomic orbitals that are built on the free atoms' Hartree–Fock orbitals. The frontier levels are that calculation's too, where the lowest empty one is often a diffuse state, and the dipole is about the centre of mass.", "tests": "Of 464 species that were searched again with twice the starts, 13 came out over 14 kJ/mol lower with outer waters, which is 2.5 powers of ten in a constant, and 13 as much higher. The largest fall was 25 kJ/mol. Of 925 searches of outer waters on ions that had several, 1 ended over 25 kJ/mol above their middle one, or the lower of two. Such a stray is left out, but wouldn't be noticed in a complex with a ligand, which nearly always has only one. In 189 reactions with no outer waters, ωB97M-V/def2-QZVPPD was 2.9 kJ/mol from the main method on average (4.2% of their free energies' mean size). In 189 reactions with no outer waters, ωB97M-V by Psi4 was 0.9 kJ/mol from the main method on average (1.3% of their free energies' mean size).", "runs": "The runs below include those on rival forms, whose warnings needn't apply to the forms that are used."}, "results": [{"model": "with 12 outer waters", "equation": "[Al(H₂O)₆]³⁺ + SO₄²⁻ ⇌ [Al(SO₄)(H₂O)₅]⁺ + H₂O", "known_error": "Against 553 binding constants that were measured, or follow from measured constants, ωB97M-V's values with 12 outer waters were 2.5 powers of ten off on average (50% of their mean size), with a mean error of +1.8. The other methods' average misses were: PBE0-D3(BJ) 3.3, r²SCAN-D4 2.9, CCSD(T) 2.5 (on 131). Between like-charged cases that differ only in the ion or the ligand, the 2741 changes were off by 67% of their measured mean size, and 92% of the 1754 of a power of ten or more had the right sign. Within one oxidation state, the 2708 changes were off by 67% of their measured mean size, and 92% of the 1736 of a power of ten or more had the right sign. The check of ωB97M-V, whose marks were 2 powers of ten, 50% and 85%, was missed. For the 270 with a ligand that we class, like this one, as binding by one donor, the mean error was +0.3, with a standard deviation of 1.9. For the 22 with this case's charges, the mean error was +1.6, with a standard deviation of 1.7. For the 10 with this ion, the mean error was +3.8, with a standard deviation of 4.7. For the 24 with this ligand, the mean error was +0.9, with a standard deviation of 1.7.", "scatter": "Independent searches of one solute's outer waters scatter by about 6 kJ/mol, which here is a standard deviation of about 1.3 in the value.", "log₁₀ K of binding": {"ωB97M-V": 4.3, "PBE0-D3(BJ)": 6.5, "r²SCAN-D4": 5.2, "CCSD(T)": 5.1}, "agreement": "The 4 methods agree in sign, and span 2.2, or 51% of ωB97M-V's value. They share the structures and the model of the water, whose errors aren't in that spread."}, {"model": "with no outer waters", "equation": "[Al(H₂O)₆]³⁺ + SO₄²⁻ ⇌ [Al(SO₄)(H₂O)₅]⁺ + H₂O", "known_error": "Against 553 binding constants that were measured, or follow from measured constants, ωB97M-V's values with no outer waters were 9.3 powers of ten off on average (185% of their mean size), with a mean error of +9.3. The other methods' average misses were: PBE0-D3(BJ) 10.0, r²SCAN-D4 10.1, LC-ωPBE-D3(BJ) 10.4, CCSD(T) 9.1 (on 188). Between like-charged cases that differ only in the ion or the ligand, the 2741 changes were off by 121% of their measured mean size, and 93% of the 1754 of a power of ten or more had the right sign. Within one oxidation state, the 2708 changes were off by 120% of their measured mean size, and 93% of the 1736 of a power of ten or more had the right sign. The check of ωB97M-V, whose marks were 2 powers of ten, 50% and 85%, was missed. For the 270 with a ligand that we class, like this one, as binding by one donor, the mean error was +6.9, with a standard deviation of 5.1. For the 22 with this case's charges, the mean error was +14.4, with a standard deviation of 6.3. For the 10 with this ion, the mean error was +20.4, with a standard deviation of 11.9. For the 24 with this ligand, the mean error was +8.6, with a standard deviation of 3.5.", "log₁₀ K of binding": {"ωB97M-V": 17.2, "PBE0-D3(BJ)": 18.4, "r²SCAN-D4": 18.6, "LC-ωPBE-D3(BJ)": 17.6, "CCSD(T)": 18.0}, "agreement": "The 5 methods agree in sign, and span 1.4, or 8% of ωB97M-V's value. They share the structures and the model of the water, whose errors aren't in that spread.", "in_another_continuum": {"ωB97M-V in C-PCM": 28.1}}], "free_energy's_parts_kJ_per_mol": {"ωB97M-V energy in a vacuum": -2426.2, "ωB97M-V SMD solvation": 2313.0, "B3LYP-D4 nuclear motion, with spin and symmetry": 14.7, "total with no outer waters": -98.4, "ωB97M-V change to the model with outer waters": 73.7, "total with 12 outer waters": -24.8}, "species": [{"species": "[Al(H₂O)₆]³⁺", "spin": "singlet", "coordination_number": 6, "shape": "octahedral", "bonds_to_the_centre": [{"donor": "H₂O", "B3LYP-D4_lengths_Å": [1.901, 1.901, 1.902, 1.902, 1.902, 1.903], "ωB97M-V_bond_orders": [0.38, 0.38, 0.38, 0.38, 0.37, 0.38]}], "ωB97M-V_charges_e": {"Al": 1.6, "H₂O, on average": 0.23}, "most_positive_proton": {"on": "O", "ωB97M-V_charge_e": 0.462, "B3LYP-D4_bond_length_Å": 0.973}, "ωB97M-V_levels_eV": {"highest filled": -13.354, "lowest empty": 0.156}, "ωB97M-V_dipole_D": 2.11, "ωB97M-V_SMD_solvation_energy_kJ_per_mol": -1971.8, "CCSD_T1_diagnostic": 0.008, "B3LYP-D4_zero_point_energy_kJ_per_mol": 400.5, "B3LYP-D4_symmetric_stretch_of_the_bonds_to_the_centre_cm⁻¹": 475, "symmetry_number": 24, "searched": {"relaxations by the learned potential": 264, "constitutions ranked by DFT": 7, "forms that DFT began to relax": 2}, "its_clusters_with_outer_waters": [{"hydrogen_bonds_given_to_the_outer_waters": 12, "hydrogen_bonds_taken_from_them": 1, "ωB97M-V_charge_on_them_e": 1.05, "B3LYP-D4_bonds_to_the_centre_Å": {"H₂O": [1.897, 1.899, 1.904, 1.906, 1.91, 1.936]}, "ωB97M-V_chemical_potential_less_that_with_no_outer_waters_kJ_per_mol": -100.9}, {"hydrogen_bonds_given_to_the_outer_waters": 12, "hydrogen_bonds_taken_from_them": 1, "ωB97M-V_charge_on_them_e": 1.06, "B3LYP-D4_bonds_to_the_centre_Å": {"H₂O": [1.897, 1.903, 1.908, 1.912, 1.913, 1.917]}, "ωB97M-V_chemical_potential_less_that_with_no_outer_waters_kJ_per_mol": -102.1}, {"hydrogen_bonds_given_to_the_outer_waters": 12, "hydrogen_bonds_taken_from_them": 1, "ωB97M-V_charge_on_them_e": 1.04, "B3LYP-D4_bonds_to_the_centre_Å": {"H₂O": [1.903, 1.906, 1.907, 1.907, 1.916, 1.925]}, "ωB97M-V_chemical_potential_less_that_with_no_outer_waters_kJ_per_mol": -100.4}]}, {"species": "SO₄²⁻", "spin": "singlet", "ωB97M-V_most_negative_donor's_charge_e": -1.14, "ωB97M-V_levels_eV": {"highest filled": -9.054, "lowest empty": 1.174}, "ωB97M-V_dipole_D": 0.01, "ωB97M-V_SMD_solvation_energy_kJ_per_mol": -984.4, "CCSD_T1_diagnostic": 0.0166, "B3LYP-D4_zero_point_energy_kJ_per_mol": 39.5, "symmetry_number": 12, "searched": {"relaxations by the learned potential": 176, "constitutions ranked by DFT": 1, "forms that DFT began to relax": 1}, "its_clusters_with_outer_waters": [{"hydrogen_bonds_given_to_the_outer_waters": 0, "hydrogen_bonds_taken_from_them": 10, "ωB97M-V_charge_on_them_e": -0.57, "ωB97M-V_chemical_potential_less_that_with_no_outer_waters_kJ_per_mol": -30.4}, {"hydrogen_bonds_given_to_the_outer_waters": 0, "hydrogen_bonds_taken_from_them": 9, "ωB97M-V_charge_on_them_e": -0.55, "ωB97M-V_chemical_potential_less_that_with_no_outer_waters_kJ_per_mol": -24.2}, {"hydrogen_bonds_given_to_the_outer_waters": 0, "hydrogen_bonds_taken_from_them": 10, "ωB97M-V_charge_on_them_e": -0.57, "ωB97M-V_chemical_potential_less_that_with_no_outer_waters_kJ_per_mol": -30.1}]}, {"species": "[Al(SO₄)(H₂O)₅]⁺", "spin": "singlet", "coordination_number": 6, "shape": "octahedral", "opposite_each_other": ["H₂O and H₂O", "H₂O and H₂O", "H₂O and sulfuryl O of SO₄"], "bonds_to_the_centre": [{"donor": "sulfuryl O of SO₄", "B3LYP-D4_lengths_Å": [1.842], "ωB97M-V_bond_orders": [0.48]}, {"donor": "H₂O", "B3LYP-D4_lengths_Å": [1.913, 1.919, 1.923, 1.925, 1.929], "ωB97M-V_bond_orders": [0.38, 0.36, 0.36, 0.36, 0.37]}], "ωB97M-V_charges_e": {"Al": 1.52, "SO₄": -1.48, "H₂O, on average": 0.19}, "most_positive_proton": {"on": "O", "ωB97M-V_charge_e": 0.459, "B3LYP-D4_bond_length_Å": 0.973}, "ωB97M-V_levels_eV": {"highest filled": -10.31, "lowest empty": 0.348}, "ωB97M-V_dipole_D": 31.59, "ωB97M-V_SMD_solvation_energy_kJ_per_mol": -612.3, "CCSD_T1_diagnostic": 0.0125, "B3LYP-D4_zero_point_energy_kJ_per_mol": 382.3, "symmetry_number": 4, "searched": {"relaxations by the learned potential": 660, "constitutions ranked by DFT": 44, "forms that DFT began to relax": 9}, "B3LYP-D4_harmonic_wavenumbers_cm⁻¹": "45 108 124 131 148 160 189 196 202 219 237 255 262 284 291 300 309 326 336 352 363 380 410 452 470 505 522 531 573 604 646 680 694 697 712 750 919 927 961 1001 1081 1192 1573 1581 1596 1608 1612 3115 3135 3730 3731 3735 3772 3780 3801 3802 3806", "B3LYP-D4_atoms_Å": "Al 0.000 0.000 0.000; O 1.687 0.695 0.253; S 2.836 0.848 -0.765; O 3.974 1.423 -0.071; O 2.317 1.725 -1.842; O 3.109 -0.511 -1.289; O 0.695 -1.503 -0.990; O 0.148 -0.908 1.688; O -0.203 1.036 -1.595; O -0.827 1.446 0.965; O -1.730 -0.797 -0.233; H -0.428 -1.662 1.904; H -1.376 2.102 0.503; H -0.670 0.667 -2.362; H 1.664 -1.361 -1.202; H -2.541 -0.287 -0.062; H 0.603 -2.394 -0.612; H 0.667 1.424 -1.909; H 1.032 -1.099 2.046; H -1.204 1.311 1.850; H -1.915 -1.408 -0.967", "its_clusters_with_outer_waters": [{"hydrogen_bonds_given_to_the_outer_waters": 8, "hydrogen_bonds_taken_from_them": 3, "ωB97M-V_charge_on_them_e": 0.61, "B3LYP-D4_bonds_to_the_centre_Å": {"sulfuryl O of SO₄": [1.878], "H₂O": [1.889, 1.898, 1.907, 1.916, 1.954]}, "ωB97M-V_chemical_potential_less_that_with_no_outer_waters_kJ_per_mol": -64.8}], "the_first_cluster's_B3LYP-D4_atoms_Å": "Al 0.000 0.000 0.000; O 1.763 0.598 0.252; S 2.852 0.998 -0.737; O 4.042 1.344 0.043; O 2.341 2.164 -1.502; O 3.080 -0.148 -1.636; O 0.603 -1.235 -1.388; O 0.261 -1.339 1.307; O -0.221 1.350 -1.341; O -0.600 1.219 1.338; O -1.796 -0.560 -0.249; H -0.541 -1.748 1.743; H -0.988 2.092 1.056; H -0.903 1.338 -2.066; H 1.554 -1.084 -1.614; H -2.460 0.171 -0.363; H 0.465 -2.216 -1.211; H 0.600 1.787 -1.662; H 0.951 -1.194 2.017; H -1.123 0.889 2.120; H -2.072 -1.333 -0.818; O 0.839 4.362 -0.546; H 1.321 4.889 0.109; H 1.447 3.628 -0.782; O -2.230 1.328 -3.099; H -2.307 2.100 -3.680; H -2.866 1.472 -2.360; O 3.802 0.988 2.774; H 3.926 1.113 1.804; H 4.689 0.809 3.122; O 2.003 -0.950 3.263; H 2.700 -0.262 3.075; H 2.486 -1.755 3.508; O -2.418 -2.608 -1.827; H -3.338 -2.868 -1.984; H -2.090 -2.177 -2.661; O 0.200 0.005 5.117; H 0.075 -0.663 5.808; H 0.883 -0.374 4.511; O -1.868 -2.294 2.569; H -2.583 -2.513 1.952; H -2.102 -1.409 2.936; O -1.899 0.285 3.466; H -2.605 0.823 3.856; H -1.182 0.214 4.156; O -3.353 1.602 -0.630; H -2.830 2.354 -0.267; H -4.254 1.703 -0.287; O -1.582 3.519 0.414; H -0.733 3.869 0.035; H -1.871 4.171 1.070; O -0.053 -3.757 -1.022; H -0.053 -3.991 -0.081; H -0.994 -3.569 -1.243; O -1.123 -1.169 -3.703; H -1.571 -0.300 -3.615; H -0.402 -1.121 -3.044"}], "run_times": ["a search by a learned potential (OrbMol-v2, with a cheap continuum), with single points by B3LYP-D4 in C-PCM water in PySCF, 3 runs (3 to 22 atoms): 18 to 154 s each on 8 vCPUs (AMD EPYC).", "relaxation of the likeliest forms by B3LYP-D4 in C-PCM water, in PySCF, 2 runs (19 to 21 atoms): 181 to 610 s each on 8 vCPUs (AMD EPYC).", "a search by a learned potential (OrbMol-v2, with a cheap continuum), with single points and forces by B3LYP-D4 in C-PCM water in PySCF (22 atoms): 209 s on 8 vCPUs (AMD EPYC).", "relaxation of the likeliest forms by B3LYP-D4 in C-PCM water, in PySCF, 2 runs (3 to 5 atoms): 17 to 28 s each on 4 vCPUs (AMD EPYC).", "vibrations by B3LYP-D4 in C-PCM water, in PySCF, 2 runs (3 to 5 atoms): 5 to 33 s each on 4 vCPUs (AMD EPYC).", "def2-TZVPD single points in PySCF, in four functionals in SMD water, and in ωB97M-V also in C-PCM and a vacuum, 7 runs (3 to 21 atoms): 11 to 692 s each on 4 vCPUs (AMD EPYC).", "vibrations by B3LYP-D4 in C-PCM water, in PySCF, 2 runs (19 to 21 atoms): 289 to 496 s each on 16 vCPUs (AMD EPYC).", "a search of outer waters by a learned potential (OrbMol-v2, with a cheap continuum), 7 runs (41 to 57 atoms): 677 to 1,558 s each on 32 vCPUs (AMD EPYC).", "relaxation with outer waters by B3LYP-D4 in C-PCM water, in PySCF, 7 runs (41 to 57 atoms): 546 to 1,426 s each on 16 vCPUs (AMD EPYC, Intel Xeon).", "vibrations with outer waters by B3LYP-D4 in C-PCM water, in PySCF, 12 runs (41 to 57 atoms): 1,433 to 2,608 s each on 32 vCPUs (AMD EPYC, Intel Xeon).", "def2-TZVPD single points in PySCF, in three functionals in SMD water, 6 runs (41 to 55 atoms): 486 to 2,255 s each on 16 vCPUs (AMD EPYC).", "a search by a learned potential (OrbMol-v2, with a cheap continuum), with single points by B3LYP-D4 in C-PCM water in PySCF (21 atoms): 212 s on 16 vCPUs (AMD EPYC).", "a search by a learned potential (OrbMol-v2, with a cheap continuum), with single points and forces by B3LYP-D4 in C-PCM water in PySCF, 2 runs (21 to 24 atoms): 334 to 402 s each on 16 vCPUs (AMD EPYC).", "def2-TZVPD single points in PySCF, in three functionals in SMD water (57 atoms): 932 s on 32 vCPUs (AMD EPYC)."]}